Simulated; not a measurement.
{"formula": "Cs4TcSiS6", "space_group": "P1", "property": "relaxed structure and formation energy", "method": {"name": "r²SCAN+rVV10", "program": "dft"}, "notes": ["The hull is built from a list of measured and predicted phases of these elements, in the same method. Most of those were relaxed by a learned potential and then loosely by DFT, which in a few left the potential's cell as it was.", "In our tests the cohesive energies of 22 transition metals missed by 0.4 eV per atom on average, and a compound carries its elements' errors in proportion.", "The density takes Tc's mass number as 98.", "A label such as Cs1 counts that element's sites, in the structure's order.", "The formation energy is relative to bcc Cs, hcp Tc, diamond Si and orthorhombic S₈.", "Our list of phases has no other structure of this formula, so none was compared.", "Technetium has no stable isotope, so this crystal is radioactive.", "Its gap is called direct or indirect in the zone of the magnetic cell, which is twice as large as the crystal's primitive cell and folds its bands.", "Without a U, the gap in r²SCAN+rVV10 of a compound with moments on an open d shell can be several times too narrow.", "r²SCAN+rVV10 can choose the wrong magnetic order, or give one to a crystal that really has none."], "structure": {"cell": {"a": 7.097, "b": 7.634, "c": 9.098, "alpha": 71.04, "beta": 67, "gamma": 62.13}, "sites": [["Cs", "1a", 0, 0, 0], ["Cs", "1a", 0.1611, 0.3775, 0.2986], ["Cs", "1a", 0.3733, 0.7769, 0.4746], ["Cs", "1a", 0.773, 0.6222, 0.8316], ["Tc", "1a", 0.6932, 0.1469, 0.4655], ["Si", "1a", 0.4567, 0.2471, 0.8387], ["S", "1a", 0.2873, 0.5419, 0.8834], ["S", "1a", 0.354, 0.2012, 0.6579], ["S", "1a", 0.4666, 0.0229, 0.044], ["S", "1a", 0.6852, 0.3788, 0.2492], ["S", "1a", 0.7867, 0.1996, 0.6576], ["S", "1a", 0.8705, 0.8391, 0.4178]], "relaxed_in": "r²SCAN+rVV10", "before_relaxation": {"source": "a calculated one from the Open Quantum Materials Database", "space_group": "P1", "cell": {"a": 7.239, "b": 7.714, "c": 9.084, "alpha": 72.75, "beta": 68.66, "gamma": 65.19}, "sites": [["Cs", "1a", 0, 0, 0], ["Cs", "1a", 0.1698, 0.3884, 0.29], ["Cs", "1a", 0.4125, 0.7631, 0.4623], ["Cs", "1a", 0.7424, 0.6429, 0.8399], ["Tc", "1a", 0.7076, 0.1454, 0.4661], ["Si", "1a", 0.4491, 0.259, 0.832], ["S", "1a", 0.2663, 0.5459, 0.8718], ["S", "1a", 0.3803, 0.1786, 0.6455], ["S", "1a", 0.4603, 0.045, 0.0388], ["S", "1a", 0.6975, 0.3658, 0.2482], ["S", "1a", 0.7672, 0.2337, 0.6606], ["S", "1a", 0.8967, 0.8445, 0.4259]]}}, "values": {"formation_energy_eV_per_atom": -1.191, "energy_above_hull_meV_per_atom": 61, "cohesive_energy_eV_per_atom": 3.94, "band_gap_eV": 1.12, "gap_is_direct": true, "least_direct_gap_eV": 1.12, "density_g_per_cm3": 3.57, "volume_Å3_per_atom": 32.91, "magnetic_order": "antiferromagnetic", "kind_of_order_is_decided_in_this_method": true, "net_moment_μB_per_formula_unit": 0.0, "dimensions_of_bonding": 3, "is_polar": true, "nearest_neighbours_Å": {"Si–S": 2.08, "Tc–S": 2.18, "Cs–S": 3.4}, "neighbours": {"Cs1 and Cs2": "7 S at 3.40 to 3.64 Å", "Cs3": "9 S at 3.51 to 4.21 Å and 1 Cs at 4.06 Å", "Cs4": "9 S at 3.49 to 4.21 Å, 1 Cs at 4.19 Å and 3 Si (1 at 4.23, 1 at 4.35 and 1 at 4.36 Å)", "Tc": "4 S (2 at 2.18 and 2 at 2.30 Å) [TcS₄, with angles of 84, 114 and 115°]", "Si": "4 S (1 at 2.08, 1 at 2.09 and 2 at 2.22 Å) [SiS₄ tetrahedron, angles 87 to 115°]", "S1 and S3": "1 Si at 2.08 to 2.09 Å and 5 Cs at 3.40 to 3.70 Å", "S2 and S5": "1 Si at 2.22 Å, 1 Tc at 2.30 Å (Si–S–Tc 94°) and 6 Cs at 3.57 to 4.21 Å", "S4 and S6": "1 Tc at 2.18 Å and 5 Cs at 3.43 to 3.60 Å"}, "shortest_distances_of_other_pairs_Å": {"Tc–Si": 3.31}, "lowest_mixture_of_other_formulas": [{"formula": "Cs4SiS4", "space_group": "P-43n", "share_of_atoms": 0.438, "formation_energy_eV_per_atom": -1.413, "structure_is_by_analogy": true}, {"formula": "Cs4Tc6S13", "space_group": "C2/c", "share_of_atoms": 0.319, "formation_energy_eV_per_atom": -0.99, "structure_is_from": "the Materials Project"}, {"formula": "Cs2SiS3", "space_group": "C2/m", "share_of_atoms": 0.208, "formation_energy_eV_per_atom": -1.355, "structure_is_from": "the Materials Project"}, {"formula": "Cs2S3", "space_group": "Cmc2_1", "share_of_atoms": 0.035, "formation_energy_eV_per_atom": -1.021, "structure_is_from": "the Materials Project"}], "energy_above_that_mixture_meV_per_atom": 61}, "notes_on_the_results": {"notes": ["DFT reaches this structure both by itself and after a learned potential has taken the relaxation's first steps. No distortion of lower symmetry was looked for, except any that an order of spins or orbitals brings, so the crystal may be unstable against one.", "The crystal's structure is within 0.1 Å of space group Cm.", "Through its 4 S, Tc shares an edge with 1 Si. Through its 4 S, Si shares an edge with 1 Tc. That count leaves out Cs.", "The spins lie 7.1 Å or more apart and hardly couple, so they would be paramagnetic at all but the lowest temperatures."], "on_the_method": {"known_error": "On compounds with a large volume per atom in our tests, it missed measured formation enthalpies by 0.06 eV per atom and volumes by 1.7% on average. Its competing phases and elements may have used any of our builds. Put on one zero, their energies agreed within 0.13 meV per atom in nine of ten, but about one magnetic run in fifty ended in another state."}}, "run_times": {"relaxation_and_ground_state": ["The learned potential PET-MAD, first guess at the structure, which DFT may not use (12 atoms): 21 s on 4 vCPUs (AMD EPYC).", "r²SCAN+rVV10 single point, 8 runs (spin-polarised): from 6 s (24 atoms, 12 k-points, light settings) to 34 s (24 atoms, 60 k-points) on 16 vCPUs, summing to 2.1 min.", "r²SCAN+rVV10 single point, 4 runs (12 atoms, 18 k-points, light settings): from 5 s to 9 s (spin-polarised) on 4 vCPUs (AMD EPYC), summing to 32 s.", "r²SCAN+rVV10 relaxation, 6 runs (spin-polarised): from 12 s (12 atoms, 18 k-points, 6 steps) to 72 s (24 atoms, 18 k-points, 6 steps) on 16 vCPUs, summing to 3.4 min.", "r²SCAN+rVV10 single point with band energies, 2 runs (24 atoms, 60 k-points, spin-polarised): 71 s (bands at 83 k-points) and 78 s (bands at 32 k-points) on 16 vCPUs.", "Together these used 2.2 vCPU-hours."]}}